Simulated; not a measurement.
{"formula": "Ni2Mn3O8", "space_group": "Pmn2_1", "property": "relaxed structure and formation energy", "method": {"name": "r²SCAN+U (U = 2.4 eV on Ni and 1.7 eV on Mn)", "program": "dft", "known_error": "On oxides and halides with a U in our tests, it missed measured formation enthalpies by 0.03 eV per atom and volumes by 1% on average. Its competing phases and elements may have used any of our builds. Put on one zero, their energies agreed within 0.13 meV per atom in nine of ten, but about one magnetic run in fifty ended in another state."}, "notes": ["A learned potential took the relaxation's first steps, and DFT finished it. No distortion of lower symmetry was looked for, except any that an order of spins or orbitals brings, so the crystal may be unstable against one.", "The hull is built from a list of measured and predicted phases of these elements, in the same method. Most of those were relaxed by a learned potential and then loosely by DFT, which in a few left the potential's cell as it was.", "The energies of the metals with a U, and of O₂, F₂ and Cl₂, each have a shift that is fitted to measured formation enthalpies.", "A label such as Ni1 counts that element's sites, in the structure's order.", "The formation energy is relative to Ni's fitted energy, Mn's fitted energy and O₂'s fitted energy.", "In our tests on oxides, the gap in r²SCAN with a U missed measured ones by 0.5 eV on average, and was about as often too wide as too narrow.", "r²SCAN+U can choose the wrong magnetic order, or give one to a crystal that really has none."], "caution": "Some of these results are doubtful; see the notes after them.", "structure": {"cell": {"a": 5.698, "b": 4.888, "c": 9.315}, "sites": [["Ni", "2a", 0, 0.1868, 0], ["Ni", "2a", 0, 0.2104, 0.4096], ["Mn", "2a", 0, 0.7948, 0.7204], ["Mn", "4b", 0.2397, 0.6973, 0.2159], ["O", "2a", 0, 0.1227, 0.6129], ["O", "2a", 0, 0.4626, 0.8256], ["O", "2a", 0, 0.563, 0.3257], ["O", "2a", 0, 0.8381, 0.1065], ["O", "4b", 0.2263, -0.012, 0.8377], ["O", "4b", 0.235, 0.6244, 0.6099]], "relaxed_in": "r²SCAN+U (U = 2.4 eV on Ni and 1.7 eV on Mn)", "before_relaxation": {"source": "a guess, made by putting other elements into another crystal's structure, and relaxing or resizing it with learned potentials", "space_group": "Pmn2_1", "cell": {"a": 5.7, "b": 4.908, "c": 9.163}, "sites": [["Ni", "2a", 0, 0.1845, 0], ["Ni", "2a", 0, 0.1974, 0.4074], ["Mn", "2a", 0, 0.8033, 0.7217], ["Mn", "4b", 0.2402, 0.6877, 0.2181], ["O", "2a", 0, 0.1324, 0.6129], ["O", "2a", 0, 0.4721, 0.8297], ["O", "2a", 0, 0.5535, 0.3305], ["O", "2a", 0, 0.8397, 0.1108], ["O", "4b", 0.2249, 0, 0.8434], ["O", "4b", 0.239, 0.6365, 0.6128]]}}, "values": {"formation_energy_eV_per_atom": -1.662, "energy_above_hull_meV_per_atom": 35, "band_gap_eV": 1.9, "gap_is_direct": false, "least_direct_gap_eV": 1.96, "density_g_per_cm3": 5.25, "volume_Å3_per_atom": 9.98, "magnetic_order": "ferrimagnetic", "kind_of_order_is_decided_in_this_method": true, "net_moment_μB_per_formula_unit": 5.0, "dimensions_of_bonding": 3, "is_polar": true, "nearest_neighbours_Å": {"Mn–O": 1.83, "Ni–O": 1.89}, "neighbours": {"Ni1": "6 O at 1.97 to 2.21 Å [NiO₆ octahedron, uneven bonds, angles 71 to 98°]", "Ni2": "4 O (1 at 1.89, 1 at 1.94 and 2 at 1.95 Å) [NiO₄ tetrahedron, angles 103 to 127°]", "Mn1 and Mn2": "6 O at 1.83 to 1.97 Å [MnO₆ octahedron, angles 82 to 97°]", "O1 and O2": "3 Mn at 1.89 to 1.97 Å and 1 Ni at 1.94 to 2.11 Å", "O3, O4 and O6": "2 Mn at 1.83 to 1.88 Å and 1 Ni at 1.89 to 2.04 Å", "O5": "2 Mn at 1.92 and 1.94 Å and 2 Ni at 1.95 and 2.21 Å"}, "shortest_distances_of_other_pairs_Å": {"Mn–Mn": 2.73, "Ni–Mn": 3.09, "Ni–Ni": 3.55}, "lowest_mixture_of_other_formulas": [{"formula": "NiMnO3", "space_group": "R-3", "share_of_atoms": 0.769, "formation_energy_eV_per_atom": -1.655, "structure_is_from": "the Materials Project"}, {"formula": "MnO2", "space_group": "P4_2/mnm", "share_of_atoms": 0.231, "formation_energy_eV_per_atom": -1.836, "structure_is_from": "the Materials Project"}], "energy_above_that_mixture_meV_per_atom": 35}, "notes_on_the_results": {"notes": ["Through its 6 O, Ni1 shares edges with 3 Mn, and corners with 2 Ni (Ni–O–Ni 117°) and 7 Mn. Through its 4 O, Ni2 shares corners with 2 Ni (Ni–O–Ni 117°) and 9 Mn. Through its 6 O, Mn1 shares edges with 1 Ni and 4 Mn, and corners with 6 Ni. Through its 6 O, Mn2 shares edges with 1 Ni and 4 Mn, and corners with 5 Ni.", "Another structure of this formula, one from OQMD in space group C2/m, lies 6 meV per atom below the crystal. That structure has a formation energy of −1.668 eV per atom and 10.0 Å³ per atom, and is listed with 13 atoms in its primitive cell. On its own mesh of k-points, that structure's gap is 1.9 eV in r²SCAN+U (a full calculation may find another magnetic order, and a gap that differs by about 1 eV).", "The relaxed crystal is itself among the listed phases, one built by analogy with a form of Co₂Mn₃O₈.", "Occupations of the d shells' natural orbitals, out of 1 for each spin, with U = 1.7 eV on Mn and 2.4 eV on Ni: Ni1, majority 1.00 × 3, 0.99 × 2 and minority 0.99 × 3, 0.14 × 2; Ni2, majority 1.00 × 2, 0.99 × 3 and minority 0.99 × 2, 0.97, 0.15, 0.13; Mn1, majority 0.99 × 3, 0.51, 0.47 and minority 0.33, 0.32, 0.15, 0.11 × 2; Mn2, majority 0.99 × 3, 0.50, 0.48 and minority 0.33, 0.32, 0.15, 0.14, 0.11.", "The electrons with a U may settle in several states, and this is the lowest that a search found in this cell.", "The band gap runs from the top of the valence bands at a point near k = (0, 0.22, 0) in the minority spin to the bottom of the conduction bands at the zone-boundary point k = (0.5, 0.5, 0) in the other. The least direct gap within one spin lies at a point near k = (0.44, 0.5, 0). Here k is in the reciprocal axes of the conventional cell."]}, "run_times": {"relaxation_and_ground_state": ["The learned potential PET-OMat, first guess at the structure, which DFT may not use (26 atoms): 15 s on 4 vCPUs (AMD EPYC).", "r²SCAN+U single point, 47 runs (26 atoms): from 20 s (36 k-points, light settings) to 53 s (36 k-points, spin-polarised) on 4 vCPUs (AMD EPYC), summing to 30 min.", "r²SCAN+U single point, 34 runs (spin-polarised): from 15 s (52 atoms, 24 k-points, light settings) to 44 s (26 atoms, 144 k-points) on 16 vCPUs (AMD EPYC), summing to 12 min.", "r²SCAN+U search for the lowest filling of the orbitals, 2 runs (26 atoms, 12 k-points, spin-polarised, light settings): 46 s to 3.0 min each on 4 vCPUs (AMD EPYC).", "r²SCAN+U relaxation, 3 runs (26 atoms, 36 k-points, spin-polarised, 6 steps): 33 to 41 s each on 16 vCPUs (AMD EPYC), summing to 1.8 min.", "r²SCAN+U single point with band energies, 3 runs (26 atoms, 144 k-points, spin-polarised): from 29 s (bands at 7 k-points) to 69 s (bands at 72 k-points) on 16 vCPUs (AMD EPYC), summing to 2.2 min.", "Together these used 6.5 vCPU-hours."]}}